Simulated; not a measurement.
{"formula": "MnAu4", "space_group": "Immm", "property": "plasma frequency and Fermi velocity", "method": {"name": "r²SCAN", "program": "The DFT code and BoltzTraP2 26.3.1", "known_error": "In our tests on 28 metals, its plasma frequencies missed the measured ones by 13% in the median and were mostly too high, most of all in the magnets Fe and FeSn, at 1.7 and 2.6 times the measured."}, "notes": ["BoltzTraP2 interpolated the bands from 373 irreducible k-points. The sums over the Fermi surface are at 300 K, without spin–orbit coupling. The plasma frequency is Drude's, unscreened. All electrons are taken to have one mean free path λ, which isn't calculated. Correlations that make electrons heavier are left out.", "These are the figures of the magnetic order that is given, and can change much with that order.", "The remaining notes are on the crystal's structure and ground state.", "r²SCAN can give a metal moments that are too large, or that the real one lacks, and can choose the wrong order."], "caution": "The crystal's structure or ground state is in some doubt; see the notes after the results.", "structure": {"cell": {"a": 3.408, "b": 3.489, "c": 14.465}, "sites": [["Mn", "2a", 0, 0, 0], ["Au", "4i", 0, 0, 0.1983], ["Au", "4i", 0, 0, 0.4044]], "relaxed_in": "r²SCAN", "starting_structure": "a calculated one from the Alexandria database"}, "values": {"plasma_frequency_eV": 6.82, "rms_fermi_velocity_1e5_m_per_s": 10.9, "resistivity_times_mean_free_path_1e-16_ohm_m2": 12.1, "lowest_plasma_frequency_eV": 6.63, "highest_plasma_frequency_eV": 6.92, "resistivity_times_mean_free_path_along_best_axis_1e-16_ohm_m2": 11.7, "resistivity_times_mean_free_path_along_worst_axis_1e-16_ohm_m2": 12.9, "spin_polarisation_of_current_percent": 48}, "ground_state": {"method": "r²SCAN", "program": "dft", "energy_above_hull_meV_per_atom": 16, "magnetic_order": "ferromagnetic"}, "notes_on_the_results": {"notes": ["The plasma frequency is 6.92 eV along a, 6.91 along b and 6.63 along c, with a root mean square of 6.82.", "The resistivity times λ is 11.7 × 10⁻¹⁶ Ω m² along a, 11.8 along b and 12.9 along c, with a harmonic mean of 12.1.", "The mean plasma frequency is 5.87 eV for the majority spin and 3.48 eV for the minority spin, which add in squares. In these sums the two spins have 0.14 and 0.12 states per eV and atom, with root-mean-square velocities of 12.6 and 8.23 × 10⁵ m/s. With one relaxation time, the current's spin polarisation is 48%, in favour of the majority spin.", "The remaining notes are on the crystal's structure and ground state.", "The crystal's structure is within 0.1 Å of space group I4/mmm.", "The crystal lies 16 meV per atom above another structure of this formula, one from the Materials Project in space group I4/m."]}, "run_times": {"this_property": ["r²SCAN single point with band energies, 3 runs (5 atoms, 1,024 k-points, spin-polarised): from 16 s (bands at 192 k-points) to 20 s (bands at 373 k-points) on 16 vCPUs (AMD EPYC), summing to 55 s.", "BoltzTraP2, band interpolation and Boltzmann transport, 2 runs (5 atoms): 15 s (7 bands, 192 irreducible k-points) and 16 s (8 bands, 373 irreducible k-points) on 4 vCPUs (AMD EPYC).", "Together these used 17 vCPU-minutes."]}}